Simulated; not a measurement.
{"formula": "Dy3Mn3Ga2Si", "space_group": "P-62m", "property": "orbital make-up of the electronic states", "method": {"name": "r²SCAN, with Löwdin's projections of the states", "program": "our DFT code", "known_error": "In our tests on 61 crystals, our DFT code and VASP agreed within 0.05 eV on a centre and 1 point on a share nine times in ten, but another choice of orbitals often changes a share by 10 to 60% of itself, and typically moves a centre by 0.1 eV, or by 0.3 for an early metal's d and 0.7 for a metal's p."}, "notes": ["Our DFT code projects the states on free atoms' orbitals, made orthogonal by Löwdin's method, and our own script averages over energy, so counts and shares are approximate.", "A shell's centre is the mean energy of the middle 80% of its filled states, over all its element's atoms, and its marks are the means around their 10% and 90% points. Its count includes its share of the bonds, so a formally empty shell has one too.", "Energies are from the Fermi level, and states are counted down to −12 eV, or −17 for Dy 5d, Ga 4s, Ga 4p and Si 3p. A shell may have gaps between its marks, so its centre is a mean and needn't be a level. Weight in a distant band can pull a mark far out, and the centre too.", "Densities of states are of both spins, and are converged to about 5%, except beside narrow peaks and in dips. Those at the Fermi level are averaged over about 0.1 eV, so beside a steep edge they take in its tail.", "The rest of the states lies in shells that aren't named, such as most elements' outer s, or in no orbital, as between the atoms. Most metals' empty p shells aren't projected on, so their neighbours' counts and shares take in part of that weight.", "The d shell of Dy is wide enough to take in part of the neighbours' states, so its weight in the filled states and at the Fermi level can be too high.", "The remaining notes are on the crystal's structure and ground state.", "Dy is calculated as trivalent, with its 4f electrons held in the core, so their moment and levels are left out. Its PAW file is pslibrary's, regenerated with an added f projector that was set by agreement with VASP.", "r²SCAN can give a metal moments that are too large, or that the real one lacks, and can choose the wrong order.", "r²SCAN's large moments on Mn made several metals' volumes over 5% too large in our tests."], "caution": "The crystal's structure or ground state is in some doubt; see the notes after the results.", "structure": {"cell": {"a": 7.075, "c": 4.137}, "sites": [["Dy", "3f", 0.4165, 0, 0], ["Mn", "3g", 0.7698, 0, 0.5], ["Ga", "2d", "1/3", "2/3", 0.5], ["Si", "1a", 0, 0, 0]], "relaxed_in": "r²SCAN", "starting_structure": "a calculated one from the Materials Project"}, "values": {"filled_shells": {"Dy 5d": {"electrons_per_atom": 2.2, "centre_eV": -2.06, "lower_mark_eV": -6.0, "upper_mark_eV": -0.4}, "Mn 3d": {"electrons_per_atom": 5.5, "centre_eV": -3.25, "lower_mark_eV": -4.3, "upper_mark_eV": -1.3}, "Ga 4s": {"electrons_per_atom": 1.2, "centre_eV": -6.38, "lower_mark_eV": -7.3, "upper_mark_eV": -3.5}, "Ga 4p": {"electrons_per_atom": 2.7, "centre_eV": -1.71, "lower_mark_eV": -4.1, "upper_mark_eV": -0.5}, "Si 3p": {"electrons_per_atom": 3.5, "centre_eV": -3.03, "lower_mark_eV": -5.0, "upper_mark_eV": -1.0}}, "states_at_the_fermi_level_per_eV_per_atom": 0.47, "mean_states_per_eV_per_atom_in_ranges_from_the_fermi_level": {"−1.5 to 0 eV": 0.7, "−0.3 to 0 eV": 0.49, "0 to 0.3 eV": 0.38, "0 to 1.5 eV": 0.77}, "shares_at_the_fermi_level_percent": {"Dy 5d": 39, "Mn 3d": 36, "Ga 4p": 11, "Si 3p": 3, "the rest": 10}, "states_at_the_fermi_level_per_eV_per_atom_of_its_element": {"Dy 5d": 0.54, "Mn 3d": 0.51, "Ga 4s": 0.007, "Ga 4p": 0.23, "Si 3p": 0.14}}, "ground_state": {"method": "r²SCAN", "program": "our DFT code", "energy_above_hull_meV_per_atom": 28, "magnetic_order_without_4f_moments": "antiferromagnetic"}, "notes_on_the_results": {"notes": ["Within 1.5 eV of the Fermi level the density of states, per eV and atom and averaged over about 0.1 eV, is highest (0.98) at +1.35 eV. Within 1.5 eV of the Fermi level it is lowest (0.36) at +0.15 eV.", "The remaining notes are on the crystal's structure and ground state.", "The crystal lies 28 meV per atom above another structure of this formula, one from the Materials Project in space group P-6.", "A non-collinear magnetic order, of which none was calculated, is likely to be lower.", "In its magnetic order, a distortion strains the crystal by up to 0.6% and shifts atoms by up to 0.03 Å, which is averaged out in the structure that is given."]}, "run_times": {"this_property": ["Our DFT code, r²SCAN single point with density of states (18 atoms, 135 k-points, 960-point k-mesh for the density of states, spin-polarised): 6.4 min on 16 vCPUs (AMD EPYC)."]}}